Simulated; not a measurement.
{"formula": "Bi2ZnTiO6", "space_group": "I4mm", "property": "electric field gradients and quadrupole couplings", "method": {"name": "r²SCAN", "program": "dft", "known_error": "In our tests on 74 crystals, 83 quadrupole couplings of various elements lay typically 10% from the measured ones, and within 25% four times in five, though small ones can be far off."}, "notes": ["The gradients are for atoms at rest. Vzz is the tensor's principal value of largest size. A coupling is the size of eQVzz/h, for the isotope's tabulated quadrupole moment Q (Stone, IAEA, INDC(NDS)-0833, 2021, and for Bi arXiv:2503.19488). A site's number counts its element's sites in the structure's order. The gradients are calculated with harder PAW data than usual, which can change the gradients at elements other than Bi by about a tenth.", "Spin–orbit coupling is left out, which can move the gradients at and beside Bi. In our tests it moved some heavy elements' by next to nothing, and Bi's in Bi₂Se₃ by over half.", "The remaining notes are on the crystal's structure and ground state.", "The gap in r²SCAN is typically 20 to 30% too narrow, by our tests.", "With spin–orbit coupling a gap in r²SCAN is usually too narrow, so it needn't be nearer the real one than the gap without."], "values": {"sites": {"Bi": {"Vzz_1e21_V_per_m2": -20.3, "asymmetry": 0.68, "Vzz_axis": "along c", "isotope": "209Bi", "quadrupole_coupling_size_MHz": 207, "highest_NQR_line_MHz": 33.2}, "Zn": {"Vzz_1e21_V_per_m2": -5.86, "asymmetry": 0.0, "isotope": "67Zn", "quadrupole_coupling_size_MHz": 17.3, "highest_NQR_line_MHz": 5.19}, "Ti": {"Vzz_1e21_V_per_m2": 0.99, "asymmetry": 0.0, "isotope": "49Ti", "quadrupole_coupling_size_MHz": 5.89, "highest_NQR_line_MHz": 1.26}, "O1": {"Vzz_1e21_V_per_m2": 1.98, "asymmetry": 0.0, "isotope": "17O", "quadrupole_coupling_size_MHz": 1.22, "highest_NQR_line_MHz": 0.367}, "O2": {"Vzz_1e21_V_per_m2": -2.31, "asymmetry": 0.0, "isotope": "17O", "quadrupole_coupling_size_MHz": 1.43, "highest_NQR_line_MHz": 0.428}, "O3": {"Vzz_1e21_V_per_m2": 2.05, "asymmetry": 0.58, "isotope": "17O", "quadrupole_coupling_size_MHz": 1.27, "highest_NQR_line_MHz": 0.36}}}, "structure": {"cell": {"a": 5.288, "c": 9.523}, "sites": [["Bi", "4b", 0, 0.5, 0], ["Zn", "2a", 0, 0, 0.2315], ["Ti", "2a", 0, 0, 0.6988], ["O", "2a", 0, 0, 0.4289], ["O", "2a", 0, 0, 0.8843], ["O", "8c", 0.2497, 0.2497, 0.6404]], "relaxed_in": "r²SCAN", "starting_structure": "a calculated one from the Open Quantum Materials Database"}, "ground_state": {"method": "r²SCAN", "program": "dft", "energy_above_hull_meV_per_atom": 50, "magnetic_order": "none"}, "notes_on_the_results": {"notes": ["By Löwdin's projections, Bi's p orbital along the axis of Vzz holds 0.60 electrons, and the two across it 0.52 each on average. These counts move charge from anions to cations, so they compare only between sites with like neighbours, and to about 0.03 electron. In our tests an imbalance of under 0.2 electron followed the gradient poorly.", "The remaining notes are on the crystal's structure and ground state.", "Another structure of this formula, one from the Materials Project in space group Cm, lies 15 meV per atom below the crystal."]}, "run_times": {"this_property": ["r²SCAN single point with electric field gradients (10 atoms, 288 k-points, 800 eV cutoff): 27 s on 4 vCPUs (AMD EPYC).", "r²SCAN single point (10 atoms, 288 k-points): 15 s on 4 vCPUs (AMD EPYC).", "Together these used 2.8 vCPU-minutes."]}}